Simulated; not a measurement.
{"formula": "Sc6Ge2Se3S", "space_group": "C2/m", "property": "orbital make-up of the electronic states", "method": {"name": "r²SCAN, with Löwdin's projections of the states", "program": "our DFT code", "known_error": "In our tests on 61 crystals, our DFT code and VASP agreed within 0.05 eV on a centre and 1 point on a share nine times in ten, but another choice of orbitals often changes a share by 10 to 60% of itself, and typically moves a centre by 0.1 eV, or by 0.3 for an early metal's d and 0.7 for a metal's p."}, "notes": ["Our DFT code projects the states on free atoms' orbitals, made orthogonal by Löwdin's method, and our own script averages over energy, so counts and shares are approximate.", "A shell's centre is the mean energy of the middle 80% of its filled states, over all its element's atoms, and its marks are the means around their 10% and 90% points. Its count includes its share of the bonds, so a formally empty shell has one too.", "Energies are from the Fermi level, and states are counted down to −17 eV. A shell may have gaps between its marks, so its centre is a mean and needn't be a level. Weight in a distant band can pull a mark far out, and the centre too.", "Densities of states are of both spins, and are converged to about 5%, except beside narrow peaks and in dips. Those at the Fermi level are averaged over about 0.1 eV, so beside a steep edge they take in its tail.", "The rest of the states lies in shells that aren't named, such as most elements' outer s, or in no orbital, as between the atoms. Most metals' empty p shells aren't projected on, so their neighbours' counts and shares take in part of that weight.", "The d shell of Sc is wide enough to take in part of the neighbours' states, so its weight in the filled states and at the Fermi level can be too high.", "These states are calculated without spin–orbit coupling, which would split Se 4p."], "structure": {"cell": {"a": 16.846, "b": 3.836, "c": 7.746, "beta": 103.88}, "sites": [["Sc", "4i", 0.1633, 0, 0.5926], ["Sc", "4i", 0.1686, 0, 0.0753], ["Sc", "4i", 0.4947, 0, 0.26], ["Ge", "4i", 0.3335, 0, 0.1681], ["Se", "2a", 0, 0, 0], ["Se", "4i", 0.3351, 0, 0.665], ["S", "2c", 0, 0, 0.5]], "relaxed_in": "r²SCAN", "starting_structure": "a calculated one from the Alexandria database"}, "values": {"filled_shells": {"Sc 3d": {"electrons_per_atom": 1.8, "centre_eV": -3.0, "lower_mark_eV": null, "upper_mark_eV": -0.5}, "Ge 4s": {"electrons_per_atom": 1.4, "centre_eV": -8.74, "lower_mark_eV": -9.4, "upper_mark_eV": -7.0}, "Ge 4p": {"electrons_per_atom": 3.4, "centre_eV": -2.18, "lower_mark_eV": -4.3, "upper_mark_eV": -1.3}, "Se 4p": {"electrons_per_atom": 4.8, "centre_eV": -4.71, "lower_mark_eV": -6.0, "upper_mark_eV": -3.3}, "S 3p": {"electrons_per_atom": 4.8, "centre_eV": -5.39, "lower_mark_eV": -6.3, "upper_mark_eV": -4.2}}, "states_at_the_fermi_level_per_eV_per_atom": 0.32, "mean_states_per_eV_per_atom_in_ranges_from_the_fermi_level": {"−1.5 to 0 eV": 0.25, "−0.3 to 0 eV": 0.28, "0 to 0.3 eV": 0.35, "0 to 1.5 eV": 0.75}, "shares_at_the_fermi_level_percent": {"Sc 3d": 84, "Ge 4p": 5, "Se 4p": 4, "S 3p": 1, "the rest": 6}, "states_at_the_fermi_level_per_eV_per_atom_of_its_element": {"Sc 3d": 0.53, "Ge 4s": 0.002, "Ge 4p": 0.093, "Se 4p": 0.057, "S 3p": 0.037}}, "ground_state": {"method": "r²SCAN", "program": "our DFT code", "energy_above_hull_meV_per_atom": 12, "magnetic_order": "none"}, "notes_on_the_results": {"notes": ["Part of Sc 3d lies far down, among the s bands, which pull its lower mark down to −8.0 eV, so that isn't given as a value.", "Within 1.5 eV of the Fermi level the density of states, per eV and atom and averaged over about 0.1 eV, is highest (1.53) at the upper end of that range. Within 1.5 eV of the Fermi level it is lowest (0.12) at −0.75 eV."]}, "run_times": {"this_property": ["Our DFT code, r²SCAN single point with density of states (12 atoms, 500 k-points, 2,916-point k-mesh for the density of states): 95 s on 16 vCPUs (AMD EPYC)."]}}